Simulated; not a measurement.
{"series": "interstitial H in a stack of SiO₂ on the polar faces of 4H-SiC (model 3), by its depth at interface 2, the C face, (000-1), of 4H-SiC under SiO₂", "what_changes": "its depth, and with it the local bonds and strain, and the potential of any built-in field, which in a glass is an accident of this small cell", "about": "These values are gathered from the members' own records, and the series may have further members that aren't given here. A pair of members is compared in the methods that have both. The methods disagree on it if two put it in opposite orders, each by more than any stated margin, and it's otherwise too close to tell if one is within that margin. Signs are counted likewise. A percentage is null where the mean size is within the margin. Agreement between methods doesn't show that they're right.", "quantities": [{"quantity": "the formation energy of charge +1, in eV, with atoms exchanged with their elements and the Fermi level at the valence edge of 4H-SiC", "methods_and_checks": ["Plane-wave PAW DFT, with waves that fade out about a cutoff of 510 eV and end at 561, the one k-point (¼, ¼, ¼) and 0.01 eV of Gaussian smearing. The meta-GGA r²SCAN and the screened hybrid HSE06 each relaxed all the atoms, at a fixed lattice. Each cell is a periodic stack of 200 to 350 atoms or so, and a charge's images are corrected for in a model of layered dielectrics. Each charge has the lowest form that a search found near that site with the charge kept at the defect. Where a level lies outside the stack's gap, one of its charges is only metastable, and may lie several eV over a form that gives its carrier to the bands. A layer's band edges are calculated apart, in the same functional on a k-mesh, and lined up by the potential at its inner atoms. They are the bulk material's, and lack a thin layer's confinement, though a monolayer's are those of the lone sheet. A crystal's have r²SCAN's shift from spin–orbit coupling, which nothing else has, and a glass's lie in the tails of its bands. Against 10 measured levels of dangling bonds at Si and SiC under SiO₂, HSE06 was 0.58 eV off on average (28% of the gap). That failed our check, as it did no better between like cases than predicting no change. On Si its +1/0 levels were on average 0.31 eV too low (28%), and its 0/−1 levels 0.13 eV too high (12%). On SiC those of a C adatom over a second-layer C, which may not be the measured centre, were 2.01 eV too high (62%). On the hollow site, which was tried afterwards, its +1/0 level was 0.43 eV too low (13%), and its 0/−1 level 0.92 eV too high (28%). Against 46 measured levels of main-group defects in bulk crystals, placed in the middle of such stacks' channels, HSE06 gave a value for 43, and was 0.13 eV off on average (7% of the gap). That missed our marks, but beat predicting no change between like cases. Against 24 measured levels of transition metals placed likewise, HSE06 was 0.18 eV off on average (13% of the gap). That passed our check. Against 9 measured levels in insulators, which are less surely assigned, HSE06 gave a value for 7, and was 0.54 eV off on average (8% of the insulator's calculated gap), mostly too low. That missed our marks, but beat predicting no change between like cases. Against 36 measured valence offsets at insulators, HSE06 was 0.73 eV off on average (36% of their size), mostly too low. That missed our marks, but beat predicting no change between like cases. HSE06's isotropic hyperfine couplings were a median of 22% from 9 measured ones. That missed our marks, but beat predicting no change between like cases."], "members": [{"member": "4.3 Å into the amorphous SiO₂ from interface 1, the Si face, (0001), of 4H-SiC under SiO₂ (started beside O270)", "note": "Its own record counts from the other face of 4H-SiC, whose edge differs by +0.22 eV in HSE06. In charge 0 the atoms ended in different forms in HSE06 and r²SCAN, so part of their difference is one of structure.", "HSE06": -0.57, "HISS": -0.85, "r²SCAN": -0.08}, {"member": "1.2 Å into the amorphous SiO₂ from interface 2, the C face, (000-1), of 4H-SiC under SiO₂ (started beside O226)", "note": "In HSE06 these atoms have left their sites in the clean stack, by up to 2.1 Å: in charge 0 and −1, O255. The energies and levels of such a charge include that rearrangement. In HSE06's charge 0 and −1 the defect's rebonding has left C1 short of a bond, about 5 Å away and 1.0 Å into the 4H-SiC from interface 2, the C face, (000-1), of 4H-SiC under SiO₂. In charge 0 an unpaired electron is centred there. A carrier on such an atom counts as staying at the defect, but the place given and the model of the images don't follow it there. In HSE06's charge 0 and −1 one of the interface's own C–O bonds has broken (C11–O255), which takes up to two electrons. A level that breaks it may be the stack's own, and not the defect's. In HSE06's charge 0 and −1 the H is no atom or hydride, but still a proton on an anion, and each electron beyond charge +1 lies on the stack's own atoms beside it.", "HSE06": -0.93, "HISS": -1.25, "r²SCAN": -0.46}, {"member": "1.2 Å into the amorphous SiO₂ from interface 2, the C face, (000-1), of 4H-SiC under SiO₂ (started beside O258)", "note": "In HSE06 these atoms have left their sites in the clean stack, by up to 2.1 Å: in charge 0 and −1, O255. The energies and levels of such a charge include that rearrangement. In HSE06's charge 0 and −1 the defect's rebonding has left C1 short of a bond, about 5 Å away and 1.0 Å into the 4H-SiC from interface 2, the C face, (000-1), of 4H-SiC under SiO₂. In charge 0 an unpaired electron is centred there. A carrier on such an atom counts as staying at the defect, but the place given and the model of the images don't follow it there. In HSE06's charge 0 and −1 one of the interface's own C–O bonds has broken (C11–O255), which takes up to two electrons. A level that breaks it may be the stack's own, and not the defect's. In HSE06's charge 0 and −1 the H is no atom or hydride, but still a proton on an anion, and each electron beyond charge +1 lies on the stack's own atoms beside it.", "HSE06": -0.93, "HISS": -1.25, "r²SCAN": -0.46}, {"member": "0.2 Å into the amorphous SiO₂ from interface 2, the C face, (000-1), of 4H-SiC under SiO₂ (started beside C6)", "HSE06": -0.62, "HISS": -0.99, "r²SCAN": -0.21}, {"member": "0.2 Å into the amorphous SiO₂ from interface 2, the C face, (000-1), of 4H-SiC under SiO₂ (started beside O222)", "note": "In HSE06 these atoms have left their sites in the clean stack, by up to 2.7 Å: in charge 0, O222 and O266; in charge −1, O222. The energies and levels of such a charge include that rearrangement. In HSE06's charge 0 the defect's rebonding has left C15 short of a bond, about 4 Å away and 1.0 Å into the 4H-SiC from interface 2, the C face, (000-1), of 4H-SiC under SiO₂. In charge 0 an unpaired electron is centred there. A carrier on such an atom counts as staying at the defect, but the place given and the model of the images don't follow it there. In HSE06's charge 0 the H is no atom or hydride, but still a proton on an anion, and each electron beyond charge +1 lies on the stack's own atoms beside it.", "HSE06": -0.62, "HISS": -0.89, "r²SCAN": -0.2}, {"member": "2.3 Å into the 4H-SiC from interface 2, the C face, (000-1), of 4H-SiC under SiO₂ (started beside C44)", "HSE06": 0.08, "HISS": -0.17, "r²SCAN": 0.43}, {"member": "5.5 Å into the 4H-SiC from interface 2, the C face, (000-1), of 4H-SiC under SiO₂ (started beside C67)", "note": "In charge −1 the atoms ended in different forms in HSE06 and r²SCAN, so part of their difference is one of structure.", "HSE06": 0.63, "HISS": 0.41, "r²SCAN": 1.06}], "agreement": {"margin": 0.05, "all methods": {"on_each_member's_sign": {"agree": 6, "disagree": 1}, "on_each_pair's_order": {"agree": 17, "disagree": 0, "too_close_to_tell": 4}}, "HISS against HSE06": {"on_each_member's_sign": {"agree": 6, "disagree": 1}, "on_each_pair's_order": {"agree": 17, "disagree": 0, "too_close_to_tell": 4}, "mean_difference": -0.29, "mean_absolute_difference_as_percent_of_the_mean_size": 46.3, "mean_absolute_difference_in_changes_between_members_as_percent_of_their_mean_size": 9.5}, "r²SCAN against HSE06": {"on_each_member's_sign": {"agree": 7, "disagree": 0}, "on_each_pair's_order": {"agree": 17, "disagree": 0, "too_close_to_tell": 4}, "mean_difference": 0.434, "mean_absolute_difference_as_percent_of_the_mean_size": 69.4, "mean_absolute_difference_in_changes_between_members_as_percent_of_their_mean_size": 8.7}}}, {"quantity": "the level +1/0, in eV over the valence edge of 4H-SiC", "methods_and_checks": ["Plane-wave PAW DFT, with waves that fade out about a cutoff of 510 eV and end at 561, the one k-point (¼, ¼, ¼) and 0.01 eV of Gaussian smearing. The meta-GGA r²SCAN and the screened hybrid HSE06 each relaxed all the atoms, at a fixed lattice. Each cell is a periodic stack of 200 to 350 atoms or so, and a charge's images are corrected for in a model of layered dielectrics. Each charge has the lowest form that a search found near that site with the charge kept at the defect. Where a level lies outside the stack's gap, one of its charges is only metastable, and may lie several eV over a form that gives its carrier to the bands. A layer's band edges are calculated apart, in the same functional on a k-mesh, and lined up by the potential at its inner atoms. They are the bulk material's, and lack a thin layer's confinement, though a monolayer's are those of the lone sheet. A crystal's have r²SCAN's shift from spin–orbit coupling, which nothing else has, and a glass's lie in the tails of its bands. Against 10 measured levels of dangling bonds at Si and SiC under SiO₂, HSE06 was 0.58 eV off on average (28% of the gap). That failed our check, as it did no better between like cases than predicting no change. On Si its +1/0 levels were on average 0.31 eV too low (28%), and its 0/−1 levels 0.13 eV too high (12%). On SiC those of a C adatom over a second-layer C, which may not be the measured centre, were 2.01 eV too high (62%). On the hollow site, which was tried afterwards, its +1/0 level was 0.43 eV too low (13%), and its 0/−1 level 0.92 eV too high (28%). Against 46 measured levels of main-group defects in bulk crystals, placed in the middle of such stacks' channels, HSE06 gave a value for 43, and was 0.13 eV off on average (7% of the gap). That missed our marks, but beat predicting no change between like cases. Against 24 measured levels of transition metals placed likewise, HSE06 was 0.18 eV off on average (13% of the gap). That passed our check. Against 9 measured levels in insulators, which are less surely assigned, HSE06 gave a value for 7, and was 0.54 eV off on average (8% of the insulator's calculated gap), mostly too low. That missed our marks, but beat predicting no change between like cases. Against 36 measured valence offsets at insulators, HSE06 was 0.73 eV off on average (36% of their size), mostly too low. That missed our marks, but beat predicting no change between like cases. HSE06's isotropic hyperfine couplings were a median of 22% from 9 measured ones. That missed our marks, but beat predicting no change between like cases."], "members": [{"member": "in charge +1, 4.3 Å into the amorphous SiO₂ from interface 1, the Si face, (0001), of 4H-SiC under SiO₂; in charge 0, 5.0 Å into the amorphous SiO₂ from interface 1, the Si face, (0001), of 4H-SiC under SiO₂ (started beside O270)", "note": "In HSE06 these two charges are never the lowest together. Its own record counts from the other face of 4H-SiC, whose edge differs by +0.22 eV in HSE06. In charge 0 the atoms ended in different forms in HSE06 and r²SCAN, so part of their difference is one of structure.", "HSE06": 2.86, "HISS": 3.13, "TASK": 2.24, "r²SCAN": 2.33}, {"member": "in charge +1, 1.2 Å into the amorphous SiO₂ from interface 2, the C face, (000-1), of 4H-SiC under SiO₂; in charge 0, 2.4 Å into the amorphous SiO₂ from interface 2, the C face, (000-1), of 4H-SiC under SiO₂ (started beside O226)", "note": "In HSE06 these atoms have left their sites in the clean stack, by up to 2.1 Å: in charge 0 and −1, O255. The energies and levels of such a charge include that rearrangement. In HSE06's charge 0 and −1 the defect's rebonding has left C1 short of a bond, about 5 Å away and 1.0 Å into the 4H-SiC from interface 2, the C face, (000-1), of 4H-SiC under SiO₂. In charge 0 an unpaired electron is centred there. A carrier on such an atom counts as staying at the defect, but the place given and the model of the images don't follow it there. In HSE06's charge 0 and −1 one of the interface's own C–O bonds has broken (C11–O255), which takes up to two electrons. A level that breaks it may be the stack's own, and not the defect's. In HSE06's charge 0 and −1 the H is no atom or hydride, but still a proton on an anion, and each electron beyond charge +1 lies on the stack's own atoms beside it.", "HSE06": 1.05, "HISS": 1.34, "TASK": -0.33, "r²SCAN": 0.36}, {"member": "in charge +1, 1.2 Å into the amorphous SiO₂ from interface 2, the C face, (000-1), of 4H-SiC under SiO₂; in charge 0, 2.4 Å into the amorphous SiO₂ from interface 2, the C face, (000-1), of 4H-SiC under SiO₂ (started beside O258)", "note": "In HSE06 these atoms have left their sites in the clean stack, by up to 2.1 Å: in charge 0 and −1, O255. The energies and levels of such a charge include that rearrangement. In HSE06's charge 0 and −1 the defect's rebonding has left C1 short of a bond, about 5 Å away and 1.0 Å into the 4H-SiC from interface 2, the C face, (000-1), of 4H-SiC under SiO₂. In charge 0 an unpaired electron is centred there. A carrier on such an atom counts as staying at the defect, but the place given and the model of the images don't follow it there. In HSE06's charge 0 and −1 one of the interface's own C–O bonds has broken (C11–O255), which takes up to two electrons. A level that breaks it may be the stack's own, and not the defect's. In HSE06's charge 0 and −1 the H is no atom or hydride, but still a proton on an anion, and each electron beyond charge +1 lies on the stack's own atoms beside it.", "HSE06": 1.05, "HISS": 1.34, "TASK": -0.33, "r²SCAN": 0.36}, {"member": "in charge +1, 0.2 Å into the amorphous SiO₂ from interface 2, the C face, (000-1), of 4H-SiC under SiO₂; in charge 0, 2.0 Å into the amorphous SiO₂ from interface 2, the C face, (000-1), of 4H-SiC under SiO₂ (started beside O222)", "note": "In HSE06 these two charges are never the lowest together. In HSE06 these atoms have left their sites in the clean stack, by up to 2.7 Å: in charge 0, O222 and O266; in charge −1, O222. The energies and levels of such a charge include that rearrangement. In HSE06's charge 0 the defect's rebonding has left C15 short of a bond, about 4 Å away and 1.0 Å into the 4H-SiC from interface 2, the C face, (000-1), of 4H-SiC under SiO₂. In charge 0 an unpaired electron is centred there. A carrier on such an atom counts as staying at the defect, but the place given and the model of the images don't follow it there. In HSE06's charge 0 the H is no atom or hydride, but still a proton on an anion, and each electron beyond charge +1 lies on the stack's own atoms beside it.", "HSE06": 1.58, "HISS": 1.83, "TASK": 0.61, "r²SCAN": 1.0}, {"member": "in charge +1, 0.2 Å into the amorphous SiO₂ from interface 2, the C face, (000-1), of 4H-SiC under SiO₂; in charge 0, 0.1 Å into the amorphous SiO₂ from interface 2, the C face, (000-1), of 4H-SiC under SiO₂ (started beside C6)", "note": "In HSE06 these two charges are never the lowest together.", "HSE06": 2.89, "HISS": 3.16, "TASK": 2.92, "r²SCAN": 2.43}, {"member": "in charge +1, 2.3 Å into the 4H-SiC from interface 2, the C face, (000-1), of 4H-SiC under SiO₂; in charge 0, 2.3 Å into the 4H-SiC from interface 2, the C face, (000-1), of 4H-SiC under SiO₂ (started beside C44)", "note": "In HSE06 these two charges are never the lowest together.", "HSE06": 2.74, "HISS": 3.02, "r²SCAN": 2.28}, {"member": "in charge +1, 5.5 Å into the 4H-SiC from interface 2, the C face, (000-1), of 4H-SiC under SiO₂; in charge 0, 4.7 Å into the 4H-SiC from interface 2, the C face, (000-1), of 4H-SiC under SiO₂ (started beside C67)", "note": "In HSE06 these two charges are never the lowest together. In charge −1 the atoms ended in different forms in HSE06 and r²SCAN, so part of their difference is one of structure.", "HSE06": 2.37, "HISS": 2.75, "TASK": 2.23, "r²SCAN": 1.92}]}, {"quantity": "the level +1/−1, in eV over the valence edge of 4H-SiC", "methods_and_checks": ["Plane-wave PAW DFT, with waves that fade out about a cutoff of 510 eV and end at 561, the one k-point (¼, ¼, ¼) and 0.01 eV of Gaussian smearing. The meta-GGA r²SCAN and the screened hybrid HSE06 each relaxed all the atoms, at a fixed lattice. Each cell is a periodic stack of 200 to 350 atoms or so, and a charge's images are corrected for in a model of layered dielectrics. Each charge has the lowest form that a search found near that site with the charge kept at the defect. Where a level lies outside the stack's gap, one of its charges is only metastable, and may lie several eV over a form that gives its carrier to the bands. A layer's band edges are calculated apart, in the same functional on a k-mesh, and lined up by the potential at its inner atoms. They are the bulk material's, and lack a thin layer's confinement, though a monolayer's are those of the lone sheet. A crystal's have r²SCAN's shift from spin–orbit coupling, which nothing else has, and a glass's lie in the tails of its bands. Against 10 measured levels of dangling bonds at Si and SiC under SiO₂, HSE06 was 0.58 eV off on average (28% of the gap). That failed our check, as it did no better between like cases than predicting no change. On Si its +1/0 levels were on average 0.31 eV too low (28%), and its 0/−1 levels 0.13 eV too high (12%). On SiC those of a C adatom over a second-layer C, which may not be the measured centre, were 2.01 eV too high (62%). On the hollow site, which was tried afterwards, its +1/0 level was 0.43 eV too low (13%), and its 0/−1 level 0.92 eV too high (28%). Against 46 measured levels of main-group defects in bulk crystals, placed in the middle of such stacks' channels, HSE06 gave a value for 43, and was 0.13 eV off on average (7% of the gap). That missed our marks, but beat predicting no change between like cases. Against 24 measured levels of transition metals placed likewise, HSE06 was 0.18 eV off on average (13% of the gap). That passed our check. Against 9 measured levels in insulators, which are less surely assigned, HSE06 gave a value for 7, and was 0.54 eV off on average (8% of the insulator's calculated gap), mostly too low. That missed our marks, but beat predicting no change between like cases. Against 36 measured valence offsets at insulators, HSE06 was 0.73 eV off on average (36% of their size), mostly too low. That missed our marks, but beat predicting no change between like cases. HSE06's isotropic hyperfine couplings were a median of 22% from 9 measured ones. That missed our marks, but beat predicting no change between like cases."], "members": [{"member": "in charge +1, 4.3 Å into the amorphous SiO₂ from interface 1, the Si face, (0001), of 4H-SiC under SiO₂; in charge −1, 5.2 Å into the amorphous SiO₂ from interface 1, the Si face, (0001), of 4H-SiC under SiO₂ (started beside O270)", "note": "Its own record counts from the other face of 4H-SiC, whose edge differs by +0.22 eV in HSE06. In charge 0 the atoms ended in different forms in HSE06 and r²SCAN, so part of their difference is one of structure.", "HSE06": 2.28, "HISS": 2.61, "TASK": 1.9, "r²SCAN": 1.77}, {"member": "in charge +1, 0.2 Å into the amorphous SiO₂ from interface 2, the C face, (000-1), of 4H-SiC under SiO₂; in charge −1, 1.7 Å into the amorphous SiO₂ from interface 2, the C face, (000-1), of 4H-SiC under SiO₂ (started beside C6)"}, {"member": "in charge +1, 0.2 Å into the amorphous SiO₂ from interface 2, the C face, (000-1), of 4H-SiC under SiO₂; in charge −1, 0.3 Å into the amorphous SiO₂ from interface 2, the C face, (000-1), of 4H-SiC under SiO₂ (started beside O222)", "note": "In HSE06 these atoms have left their sites in the clean stack, by up to 2.7 Å: in charge 0, O222 and O266; in charge −1, O222. The energies and levels of such a charge include that rearrangement. In HSE06's charge 0 the defect's rebonding has left C15 short of a bond, about 4 Å away and 1.0 Å into the 4H-SiC from interface 2, the C face, (000-1), of 4H-SiC under SiO₂. In charge 0 an unpaired electron is centred there. A carrier on such an atom counts as staying at the defect, but the place given and the model of the images don't follow it there. In HSE06's charge 0 the H is no atom or hydride, but still a proton on an anion, and each electron beyond charge +1 lies on the stack's own atoms beside it.", "HSE06": 1.0, "HISS": 1.3, "TASK": 0.51, "r²SCAN": 0.52}, {"member": "in charge +1, 2.3 Å into the 4H-SiC from interface 2, the C face, (000-1), of 4H-SiC under SiO₂; in charge −1, 4.5 Å into the 4H-SiC from interface 2, the C face, (000-1), of 4H-SiC under SiO₂ (started beside C44)", "HSE06": 2.11, "HISS": 2.46, "TASK": 1.84, "r²SCAN": 1.73}, {"member": "in charge +1, 5.5 Å into the 4H-SiC from interface 2, the C face, (000-1), of 4H-SiC under SiO₂; in charge −1, 4.5 Å into the 4H-SiC from interface 2, the C face, (000-1), of 4H-SiC under SiO₂ (started beside C67)", "note": "In charge −1 the atoms ended in different forms in HSE06 and r²SCAN, so part of their difference is one of structure.", "HSE06": 1.84, "HISS": 2.17, "TASK": 1.55, "r²SCAN": 1.43}]}, {"quantity": "the formation energy of charge 0, in eV, with atoms exchanged with their elements", "methods_and_checks": ["Plane-wave PAW DFT, with waves that fade out about a cutoff of 510 eV and end at 561, the one k-point (¼, ¼, ¼) and 0.01 eV of Gaussian smearing. The meta-GGA r²SCAN and the screened hybrid HSE06 each relaxed all the atoms, at a fixed lattice. Each cell is a periodic stack of 200 to 350 atoms or so, and a charge's images are corrected for in a model of layered dielectrics. Each charge has the lowest form that a search found near that site with the charge kept at the defect. Where a level lies outside the stack's gap, one of its charges is only metastable, and may lie several eV over a form that gives its carrier to the bands. A layer's band edges are calculated apart, in the same functional on a k-mesh, and lined up by the potential at its inner atoms. They are the bulk material's, and lack a thin layer's confinement, though a monolayer's are those of the lone sheet. A crystal's have r²SCAN's shift from spin–orbit coupling, which nothing else has, and a glass's lie in the tails of its bands. Against 10 measured levels of dangling bonds at Si and SiC under SiO₂, HSE06 was 0.58 eV off on average (28% of the gap). That failed our check, as it did no better between like cases than predicting no change. On Si its +1/0 levels were on average 0.31 eV too low (28%), and its 0/−1 levels 0.13 eV too high (12%). On SiC those of a C adatom over a second-layer C, which may not be the measured centre, were 2.01 eV too high (62%). On the hollow site, which was tried afterwards, its +1/0 level was 0.43 eV too low (13%), and its 0/−1 level 0.92 eV too high (28%). Against 46 measured levels of main-group defects in bulk crystals, placed in the middle of such stacks' channels, HSE06 gave a value for 43, and was 0.13 eV off on average (7% of the gap). That missed our marks, but beat predicting no change between like cases. Against 24 measured levels of transition metals placed likewise, HSE06 was 0.18 eV off on average (13% of the gap). That passed our check. Against 9 measured levels in insulators, which are less surely assigned, HSE06 gave a value for 7, and was 0.54 eV off on average (8% of the insulator's calculated gap), mostly too low. That missed our marks, but beat predicting no change between like cases. Against 36 measured valence offsets at insulators, HSE06 was 0.73 eV off on average (36% of their size), mostly too low. That missed our marks, but beat predicting no change between like cases. HSE06's isotropic hyperfine couplings were a median of 22% from 9 measured ones. That missed our marks, but beat predicting no change between like cases."], "members": [{"member": "5.0 Å into the amorphous SiO₂ from interface 1, the Si face, (0001), of 4H-SiC under SiO₂ (started beside O270)", "note": "Its own record counts from the other face of 4H-SiC, whose edge differs by +0.22 eV in HSE06. In charge 0 the atoms ended in different forms in HSE06 and r²SCAN, so part of their difference is one of structure.", "HSE06": 2.29, "HISS": 2.28, "r²SCAN": 2.26}, {"member": "2.4 Å into the amorphous SiO₂ from interface 2, the C face, (000-1), of 4H-SiC under SiO₂ (started beside O258)", "note": "In HSE06 these atoms have left their sites in the clean stack, by up to 2.1 Å: in charge 0 and −1, O255. The energies and levels of such a charge include that rearrangement. In HSE06's charge 0 and −1 the defect's rebonding has left C1 short of a bond, about 5 Å away and 1.0 Å into the 4H-SiC from interface 2, the C face, (000-1), of 4H-SiC under SiO₂. In charge 0 an unpaired electron is centred there. A carrier on such an atom counts as staying at the defect, but the place given and the model of the images don't follow it there. In HSE06's charge 0 and −1 one of the interface's own C–O bonds has broken (C11–O255), which takes up to two electrons. A level that breaks it may be the stack's own, and not the defect's. In HSE06's charge 0 and −1 the H is no atom or hydride, but still a proton on an anion, and each electron beyond charge +1 lies on the stack's own atoms beside it.", "HSE06": 0.12, "HISS": 0.09, "r²SCAN": -0.1}, {"member": "2.4 Å into the amorphous SiO₂ from interface 2, the C face, (000-1), of 4H-SiC under SiO₂ (started beside O226)", "note": "In HSE06 these atoms have left their sites in the clean stack, by up to 2.1 Å: in charge 0 and −1, O255. The energies and levels of such a charge include that rearrangement. In HSE06's charge 0 and −1 the defect's rebonding has left C1 short of a bond, about 5 Å away and 1.0 Å into the 4H-SiC from interface 2, the C face, (000-1), of 4H-SiC under SiO₂. In charge 0 an unpaired electron is centred there. A carrier on such an atom counts as staying at the defect, but the place given and the model of the images don't follow it there. In HSE06's charge 0 and −1 one of the interface's own C–O bonds has broken (C11–O255), which takes up to two electrons. A level that breaks it may be the stack's own, and not the defect's. In HSE06's charge 0 and −1 the H is no atom or hydride, but still a proton on an anion, and each electron beyond charge +1 lies on the stack's own atoms beside it.", "HSE06": 0.12, "HISS": 0.09, "r²SCAN": -0.1}, {"member": "2.0 Å into the amorphous SiO₂ from interface 2, the C face, (000-1), of 4H-SiC under SiO₂ (started beside O222)", "note": "In HSE06 these atoms have left their sites in the clean stack, by up to 2.7 Å: in charge 0, O222 and O266; in charge −1, O222. The energies and levels of such a charge include that rearrangement. In HSE06's charge 0 the defect's rebonding has left C15 short of a bond, about 4 Å away and 1.0 Å into the 4H-SiC from interface 2, the C face, (000-1), of 4H-SiC under SiO₂. In charge 0 an unpaired electron is centred there. A carrier on such an atom counts as staying at the defect, but the place given and the model of the images don't follow it there. In HSE06's charge 0 the H is no atom or hydride, but still a proton on an anion, and each electron beyond charge +1 lies on the stack's own atoms beside it.", "HSE06": 0.96, "HISS": 0.94, "r²SCAN": 0.8}, {"member": "0.1 Å into the amorphous SiO₂ from interface 2, the C face, (000-1), of 4H-SiC under SiO₂ (started beside C6)", "HSE06": 2.27, "HISS": 2.17, "r²SCAN": 2.22}, {"member": "2.3 Å into the 4H-SiC from interface 2, the C face, (000-1), of 4H-SiC under SiO₂ (started beside C44)", "HSE06": 2.82, "HISS": 2.85, "r²SCAN": 2.71}, {"member": "4.7 Å into the 4H-SiC from interface 2, the C face, (000-1), of 4H-SiC under SiO₂ (started beside C67)", "note": "In charge −1 the atoms ended in different forms in HSE06 and r²SCAN, so part of their difference is one of structure.", "HSE06": 3.0, "HISS": 3.17, "r²SCAN": 2.98}], "agreement": {"margin": 0.05, "all methods": {"on_each_member's_sign": {"agree": 5, "disagree": 2}, "on_each_pair's_order": {"agree": 19, "disagree": 0, "too_close_to_tell": 2}}, "HISS against HSE06": {"on_each_member's_sign": {"agree": 7, "disagree": 0}, "on_each_pair's_order": {"agree": 19, "disagree": 0, "too_close_to_tell": 2}, "mean_difference": 0.00143, "mean_absolute_difference_as_percent_of_the_mean_size": 3.4, "mean_absolute_difference_in_changes_between_members_as_percent_of_their_mean_size": 6.2}, "r²SCAN against HSE06": {"on_each_member's_sign": {"agree": 5, "disagree": 2}, "on_each_pair's_order": {"agree": 19, "disagree": 0, "too_close_to_tell": 2}, "mean_difference": -0.116, "mean_absolute_difference_as_percent_of_the_mean_size": 7.0, "mean_absolute_difference_in_changes_between_members_as_percent_of_their_mean_size": 7.1}}}, {"quantity": "the level 0/−1, in eV over the valence edge of 4H-SiC", "methods_and_checks": ["Plane-wave PAW DFT, with waves that fade out about a cutoff of 510 eV and end at 561, the one k-point (¼, ¼, ¼) and 0.01 eV of Gaussian smearing. The meta-GGA r²SCAN and the screened hybrid HSE06 each relaxed all the atoms, at a fixed lattice. Each cell is a periodic stack of 200 to 350 atoms or so, and a charge's images are corrected for in a model of layered dielectrics. Each charge has the lowest form that a search found near that site with the charge kept at the defect. Where a level lies outside the stack's gap, one of its charges is only metastable, and may lie several eV over a form that gives its carrier to the bands. A layer's band edges are calculated apart, in the same functional on a k-mesh, and lined up by the potential at its inner atoms. They are the bulk material's, and lack a thin layer's confinement, though a monolayer's are those of the lone sheet. A crystal's have r²SCAN's shift from spin–orbit coupling, which nothing else has, and a glass's lie in the tails of its bands. Against 10 measured levels of dangling bonds at Si and SiC under SiO₂, HSE06 was 0.58 eV off on average (28% of the gap). That failed our check, as it did no better between like cases than predicting no change. On Si its +1/0 levels were on average 0.31 eV too low (28%), and its 0/−1 levels 0.13 eV too high (12%). On SiC those of a C adatom over a second-layer C, which may not be the measured centre, were 2.01 eV too high (62%). On the hollow site, which was tried afterwards, its +1/0 level was 0.43 eV too low (13%), and its 0/−1 level 0.92 eV too high (28%). Against 46 measured levels of main-group defects in bulk crystals, placed in the middle of such stacks' channels, HSE06 gave a value for 43, and was 0.13 eV off on average (7% of the gap). That missed our marks, but beat predicting no change between like cases. Against 24 measured levels of transition metals placed likewise, HSE06 was 0.18 eV off on average (13% of the gap). That passed our check. Against 9 measured levels in insulators, which are less surely assigned, HSE06 gave a value for 7, and was 0.54 eV off on average (8% of the insulator's calculated gap), mostly too low. That missed our marks, but beat predicting no change between like cases. Against 36 measured valence offsets at insulators, HSE06 was 0.73 eV off on average (36% of their size), mostly too low. That missed our marks, but beat predicting no change between like cases. HSE06's isotropic hyperfine couplings were a median of 22% from 9 measured ones. That missed our marks, but beat predicting no change between like cases."], "members": [{"member": "in charge 0, 5.0 Å into the amorphous SiO₂ from interface 1, the Si face, (0001), of 4H-SiC under SiO₂; in charge −1, 5.2 Å into the amorphous SiO₂ from interface 1, the Si face, (0001), of 4H-SiC under SiO₂ (started beside O270)", "note": "In HSE06 these two charges are never the lowest together. Its own record counts from the other face of 4H-SiC, whose edge differs by +0.22 eV in HSE06. In charge 0 the atoms ended in different forms in HSE06 and r²SCAN, so part of their difference is one of structure.", "HSE06": 1.7, "HISS": 2.1, "TASK": 1.56, "r²SCAN": 1.21}, {"member": "in charge 0, 2.4 Å into the amorphous SiO₂ from interface 2, the C face, (000-1), of 4H-SiC under SiO₂; in charge −1, 2.4 Å into the amorphous SiO₂ from interface 2, the C face, (000-1), of 4H-SiC under SiO₂ (started beside O226)", "note": "In HSE06 these atoms have left their sites in the clean stack, by up to 2.1 Å: in charge 0 and −1, O255. The energies and levels of such a charge include that rearrangement. In HSE06's charge 0 and −1 the defect's rebonding has left C1 short of a bond, about 5 Å away and 1.0 Å into the 4H-SiC from interface 2, the C face, (000-1), of 4H-SiC under SiO₂. In charge 0 an unpaired electron is centred there. A carrier on such an atom counts as staying at the defect, but the place given and the model of the images don't follow it there. In HSE06's charge 0 and −1 one of the interface's own C–O bonds has broken (C11–O255), which takes up to two electrons. A level that breaks it may be the stack's own, and not the defect's. In HSE06's charge 0 and −1 the H is no atom or hydride, but still a proton on an anion, and each electron beyond charge +1 lies on the stack's own atoms beside it.", "HSE06": 1.94, "HISS": 2.36, "TASK": 1.62, "r²SCAN": 1.58}, {"member": "in charge 0, 2.4 Å into the amorphous SiO₂ from interface 2, the C face, (000-1), of 4H-SiC under SiO₂; in charge −1, 2.4 Å into the amorphous SiO₂ from interface 2, the C face, (000-1), of 4H-SiC under SiO₂ (started beside O258)", "note": "In HSE06 these atoms have left their sites in the clean stack, by up to 2.1 Å: in charge 0 and −1, O255. The energies and levels of such a charge include that rearrangement. In HSE06's charge 0 and −1 the defect's rebonding has left C1 short of a bond, about 5 Å away and 1.0 Å into the 4H-SiC from interface 2, the C face, (000-1), of 4H-SiC under SiO₂. In charge 0 an unpaired electron is centred there. A carrier on such an atom counts as staying at the defect, but the place given and the model of the images don't follow it there. In HSE06's charge 0 and −1 one of the interface's own C–O bonds has broken (C11–O255), which takes up to two electrons. A level that breaks it may be the stack's own, and not the defect's. In HSE06's charge 0 and −1 the H is no atom or hydride, but still a proton on an anion, and each electron beyond charge +1 lies on the stack's own atoms beside it.", "HSE06": 1.94, "HISS": 2.36, "TASK": 1.61, "r²SCAN": 1.58}, {"member": "in charge 0, 2.0 Å into the amorphous SiO₂ from interface 2, the C face, (000-1), of 4H-SiC under SiO₂; in charge −1, 0.3 Å into the amorphous SiO₂ from interface 2, the C face, (000-1), of 4H-SiC under SiO₂ (started beside O222)", "note": "In HSE06 these two charges are never the lowest together. In HSE06 these atoms have left their sites in the clean stack, by up to 2.7 Å: in charge 0, O222 and O266; in charge −1, O222. The energies and levels of such a charge include that rearrangement. In HSE06's charge 0 the defect's rebonding has left C15 short of a bond, about 4 Å away and 1.0 Å into the 4H-SiC from interface 2, the C face, (000-1), of 4H-SiC under SiO₂. In charge 0 an unpaired electron is centred there. A carrier on such an atom counts as staying at the defect, but the place given and the model of the images don't follow it there. In HSE06's charge 0 the H is no atom or hydride, but still a proton on an anion, and each electron beyond charge +1 lies on the stack's own atoms beside it.", "HSE06": 0.42, "HISS": 0.76, "TASK": 0.41, "r²SCAN": 0.04}, {"member": "in charge 0, 0.1 Å into the amorphous SiO₂ from interface 2, the C face, (000-1), of 4H-SiC under SiO₂; in charge −1, 1.7 Å into the amorphous SiO₂ from interface 2, the C face, (000-1), of 4H-SiC under SiO₂ (started beside C6)", "note": "In HSE06 these two charges are never the lowest together."}, {"member": "in charge 0, 2.3 Å into the 4H-SiC from interface 2, the C face, (000-1), of 4H-SiC under SiO₂; in charge −1, 4.5 Å into the 4H-SiC from interface 2, the C face, (000-1), of 4H-SiC under SiO₂ (started beside C44)", "note": "In HSE06 these two charges are never the lowest together.", "HSE06": 1.47, "HISS": 1.9, "TASK": 1.11, "r²SCAN": 1.18}, {"member": "in charge 0, 4.7 Å into the 4H-SiC from interface 2, the C face, (000-1), of 4H-SiC under SiO₂; in charge −1, 4.5 Å into the 4H-SiC from interface 2, the C face, (000-1), of 4H-SiC under SiO₂ (started beside C67)", "note": "In HSE06 these two charges are never the lowest together. In charge −1 the atoms ended in different forms in HSE06 and r²SCAN, so part of their difference is one of structure.", "HSE06": 1.31, "HISS": 1.59, "r²SCAN": 0.93}]}, {"quantity": "the formation energy of charge −1, in eV, with atoms exchanged with their elements and the Fermi level at the valence edge of 4H-SiC", "methods_and_checks": ["Plane-wave PAW DFT, with waves that fade out about a cutoff of 510 eV and end at 561, the one k-point (¼, ¼, ¼) and 0.01 eV of Gaussian smearing. The meta-GGA r²SCAN and the screened hybrid HSE06 each relaxed all the atoms, at a fixed lattice. Each cell is a periodic stack of 200 to 350 atoms or so, and a charge's images are corrected for in a model of layered dielectrics. Each charge has the lowest form that a search found near that site with the charge kept at the defect. Where a level lies outside the stack's gap, one of its charges is only metastable, and may lie several eV over a form that gives its carrier to the bands. A layer's band edges are calculated apart, in the same functional on a k-mesh, and lined up by the potential at its inner atoms. They are the bulk material's, and lack a thin layer's confinement, though a monolayer's are those of the lone sheet. A crystal's have r²SCAN's shift from spin–orbit coupling, which nothing else has, and a glass's lie in the tails of its bands. Against 10 measured levels of dangling bonds at Si and SiC under SiO₂, HSE06 was 0.58 eV off on average (28% of the gap). That failed our check, as it did no better between like cases than predicting no change. On Si its +1/0 levels were on average 0.31 eV too low (28%), and its 0/−1 levels 0.13 eV too high (12%). On SiC those of a C adatom over a second-layer C, which may not be the measured centre, were 2.01 eV too high (62%). On the hollow site, which was tried afterwards, its +1/0 level was 0.43 eV too low (13%), and its 0/−1 level 0.92 eV too high (28%). Against 46 measured levels of main-group defects in bulk crystals, placed in the middle of such stacks' channels, HSE06 gave a value for 43, and was 0.13 eV off on average (7% of the gap). That missed our marks, but beat predicting no change between like cases. Against 24 measured levels of transition metals placed likewise, HSE06 was 0.18 eV off on average (13% of the gap). That passed our check. Against 9 measured levels in insulators, which are less surely assigned, HSE06 gave a value for 7, and was 0.54 eV off on average (8% of the insulator's calculated gap), mostly too low. That missed our marks, but beat predicting no change between like cases. Against 36 measured valence offsets at insulators, HSE06 was 0.73 eV off on average (36% of their size), mostly too low. That missed our marks, but beat predicting no change between like cases. HSE06's isotropic hyperfine couplings were a median of 22% from 9 measured ones. That missed our marks, but beat predicting no change between like cases."], "members": [{"member": "5.2 Å into the amorphous SiO₂ from interface 1, the Si face, (0001), of 4H-SiC under SiO₂ (started beside O270)", "note": "Its own record counts from the other face of 4H-SiC, whose edge differs by +0.22 eV in HSE06. In charge 0 the atoms ended in different forms in HSE06 and r²SCAN, so part of their difference is one of structure.", "HSE06": 4.0, "HISS": 4.38, "r²SCAN": 3.47}, {"member": "2.4 Å into the amorphous SiO₂ from interface 2, the C face, (000-1), of 4H-SiC under SiO₂ (started beside O226)", "note": "In HSE06 these atoms have left their sites in the clean stack, by up to 2.1 Å: in charge 0 and −1, O255. The energies and levels of such a charge include that rearrangement. In HSE06's charge 0 and −1 the defect's rebonding has left C1 short of a bond, about 5 Å away and 1.0 Å into the 4H-SiC from interface 2, the C face, (000-1), of 4H-SiC under SiO₂. In charge 0 an unpaired electron is centred there. A carrier on such an atom counts as staying at the defect, but the place given and the model of the images don't follow it there. In HSE06's charge 0 and −1 one of the interface's own C–O bonds has broken (C11–O255), which takes up to two electrons. A level that breaks it may be the stack's own, and not the defect's. In HSE06's charge 0 and −1 the H is no atom or hydride, but still a proton on an anion, and each electron beyond charge +1 lies on the stack's own atoms beside it.", "HSE06": 2.06, "HISS": 2.45, "r²SCAN": 1.48}, {"member": "2.4 Å into the amorphous SiO₂ from interface 2, the C face, (000-1), of 4H-SiC under SiO₂ (started beside O258)", "note": "In HSE06 these atoms have left their sites in the clean stack, by up to 2.1 Å: in charge 0 and −1, O255. The energies and levels of such a charge include that rearrangement. In HSE06's charge 0 and −1 the defect's rebonding has left C1 short of a bond, about 5 Å away and 1.0 Å into the 4H-SiC from interface 2, the C face, (000-1), of 4H-SiC under SiO₂. In charge 0 an unpaired electron is centred there. A carrier on such an atom counts as staying at the defect, but the place given and the model of the images don't follow it there. In HSE06's charge 0 and −1 one of the interface's own C–O bonds has broken (C11–O255), which takes up to two electrons. A level that breaks it may be the stack's own, and not the defect's. In HSE06's charge 0 and −1 the H is no atom or hydride, but still a proton on an anion, and each electron beyond charge +1 lies on the stack's own atoms beside it.", "HSE06": 2.06, "HISS": 2.46, "r²SCAN": 1.48}, {"member": "1.7 Å into the amorphous SiO₂ from interface 2, the C face, (000-1), of 4H-SiC under SiO₂ (started beside C6)"}, {"member": "0.3 Å into the amorphous SiO₂ from interface 2, the C face, (000-1), of 4H-SiC under SiO₂ (started beside O222)", "note": "In HSE06 these atoms have left their sites in the clean stack, by up to 2.7 Å: in charge 0, O222 and O266; in charge −1, O222. The energies and levels of such a charge include that rearrangement. In HSE06's charge 0 the defect's rebonding has left C15 short of a bond, about 4 Å away and 1.0 Å into the 4H-SiC from interface 2, the C face, (000-1), of 4H-SiC under SiO₂. In charge 0 an unpaired electron is centred there. A carrier on such an atom counts as staying at the defect, but the place given and the model of the images don't follow it there. In HSE06's charge 0 the H is no atom or hydride, but still a proton on an anion, and each electron beyond charge +1 lies on the stack's own atoms beside it.", "HSE06": 1.38, "HISS": 1.7, "r²SCAN": 0.84}, {"member": "4.5 Å into the 4H-SiC from interface 2, the C face, (000-1), of 4H-SiC under SiO₂ (started beside C44)", "HSE06": 4.29, "HISS": 4.74, "r²SCAN": 3.88}, {"member": "4.5 Å into the 4H-SiC from interface 2, the C face, (000-1), of 4H-SiC under SiO₂ (started beside C67)", "note": "In charge −1 the atoms ended in different forms in HSE06 and r²SCAN, so part of their difference is one of structure.", "HSE06": 4.31, "HISS": 4.76, "r²SCAN": 3.91}]}]}